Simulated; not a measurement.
{"formula": "K3Sr2MoO6", "space_group": "C2/m", "property": "band gap", "method": {"name": "HSE06, without phonons or spin–orbit coupling", "program": "dft", "known_error": "In our one test on a magnet of a 4d or 5d metal HSE06's gap was about 2 eV wider than the measured one, and in 44 magnetic insulators of 3d metals it missed by 0.7 eV on average."}, "notes": ["Whether the gap is direct is judged in the zone of the magnetic cell, which is twice as large as the crystal's primitive cell and folds its bands.", "An atomic sphere holds only a third to three quarters of a 4d or 5d ion's spin.", "The remaining notes are on the crystal's structure and ground state.", "The gap in r²SCAN+U may be too narrow, but a U on Mo or W can also open a gap in a crystal that is really a metal.", "r²SCAN+U can choose the wrong magnetic order, or give one to a crystal that really has none.", "A U can give moments to a compound with one d electron that really has none, as it does the metal SrVO₃, and VO₂, whose ions really pair."], "caution": "Some of these results are doubtful; see the notes after them.", "values": {"band_gap_eV": 2.0, "gap_type": "direct", "least_direct_gap_eV": 2.0, "sizes_of_the_largest_moments_within_atomic_spheres_μB": {"Mo": 0.53}}, "structure": {"cell": {"a": 6.065, "b": 10.539, "c": 6.411, "beta": 108.44}, "sites": [["K", "2a", 0, 0, 0], ["K", "4g", 0, 0.3347, 0], ["Sr", "4h", 0, 0.1693, 0.5], ["Mo", "2d", 0, 0.5, 0.5], ["O", "4i", 0.2966, 0, 0.6804], ["O", "8j", 0.2054, 0.3594, 0.692]], "relaxed_in": "r²SCAN+U (U = 2.7 eV on Mo)", "starting_structure": "a calculated one from the Alexandria database"}, "ground_state": {"method": "r²SCAN+U", "program": "dft", "energy_above_hull_meV_per_atom": 37, "band_gap_eV": 1.53, "magnetic_order": "antiferromagnetic"}, "notes_on_the_results": {"notes": ["HSE06 can hold up moments and open a false gap in a compound of a 4d or 5d metal that is really a metal, as many ruthenates and molybdates are.", "The remaining notes are on the crystal's structure and ground state.", "The lowest calculated mixture of competing phases rests on the fitted energy of Mo, with which that metal's compounds are usually off by 0.1 eV for each of its atoms, and seldom by over 0.3. Alloys and other metal-rich compounds of Mo are left out in r²SCAN+U, and one of them might lower the mixture."]}, "run_times": {"this_property": ["HSE06 single point with band energies, 2 runs (24 atoms, 24 k-points, bands at 7 k-points, spin-polarised): 2.2 to 2.4 min each on 16 vCPUs (Intel Xeon).", "PBEsol+U single point, 2 runs (24 atoms, 12 k-points, spin-polarised): 22 to 26 s each on 4 vCPUs (Intel Xeon).", "PBEsol+U search for the lowest filling of the orbitals (24 atoms, 12 k-points, spin-polarised, light settings): 1.9 min on 4 vCPUs (Intel Xeon).", "Together these used 84 vCPU-minutes."]}}